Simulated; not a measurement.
{"formula": "HgCd3Se4", "space_group": "Pmn2_1", "property": "point defect", "of": {"defect": "In on Cd's site", "site": ["Cd", "4b", 0.25, 0.6665, 0.0006]}, "method": {"name": "r²SCAN+rVV10 supercell at one k-point, searched from several starting structures in PBEsol, corrected for its size, and set against HSE06's band edges", "program": "VASP 6.6.1, with our DFT code for the band edges and the permittivity, and pydefect 0.10.1 for the correction"}, "notes": ["Charges from +1 to −1 were calculated, in a supercell of 48 atoms whose images lie 10.3 Å apart. There, at one mean-value k-point, away from Γ, VASP relaxed twelve defect structures with PBEsol, and then, with r²SCAN+rVV10, the best at each charge that the defect held. A relaxation stops, often at its first step in the second functional, once it is predicted to gain under 4 meV more in the first or 8 meV in the second, and that gain is counted. One that runs out of steps may have up to 50 meV left. The size correction (after Kumagai and Oba) uses a static permittivity of 11.6 to 12.4 by axis. Of two sites it is on the one that is lowest at a charge of +1, by 0.00 eV in PBEsol. Its other charges were started only there, and on another site its levels may differ.", "Only the nearest neighbours are listed, so longer bonds may be left out.", "The remaining notes are on the crystal's structure and ground state.", "Without spin–orbit coupling, a narrow gap in r²SCAN+rVV10 of a compound of Sb, Te, Hg or Tl can be too wide as well as too narrow.", "With spin–orbit coupling a gap in r²SCAN+rVV10 is usually too narrow, so it needn't be nearer the real one than the gap without."], "caution": "Some of these results are doubtful; see the notes after them.", "values": {"host_band_gap_eV": 1.14, "stable_charges": [1, 0], "transition_levels": [{"charges": "+1/0", "above_valence_band_eV": 1.13, "below_conduction_band_eV": 0.01, "kind": "shallow donor"}], "formation_energy_with_fermi_level_at_valence_band_top_eV": {"+1": -0.97, "0": 0.16}, "formation_energy_with_fermi_level_in_mid_gap_eV": -0.4, "growth_for_these_energies": {"favours_the_defect": "most", "chemical_potentials_from_elements_at_0_K_eV": {"In": -1.01, "Cd": -0.95}, "in_equilibrium_with": ["the phases into which the crystal would decompose, in its place", "elemental Hg", "solid CdSe from the Materials Project", "solid HgSe from the Materials Project", "solid CdIn₂Se₄ from the Materials Project"]}}, "structure": {"cell": {"a": 8.643, "b": 7.488, "c": 7.061}, "sites": [["Hg", "2a", 0, 0.1661, 0], ["Cd", "2a", 0, 0.8335, 0.5008], ["Cd", "4b", 0.25, 0.6665, 0.0006], ["Se", "2a", 0, 0.1665, 0.6222], ["Se", "2a", 0, 0.8311, 0.1261], ["Se", "4b", 0.2485, 0.6658, 0.626]], "relaxed_in": "r²SCAN+rVV10", "starting_structure": "a calculated one from the Alexandria database"}, "ground_state": {"method": "r²SCAN+rVV10", "program": "our DFT code", "energy_above_hull_meV_per_atom": 11, "magnetic_order": "none"}, "notes_on_the_results": {"notes": ["Aligned by the mean electrostatic potential, HSE06's valence-band top lies 0.26 eV below r²SCAN+rVV10's, and its conduction-band bottom 0.26 eV above r²SCAN+rVV10's, whose gap is 0.62 eV with the supercell's settings. These values leave out spin–orbit coupling, which narrows the ground state's gap by 0.11 eV. Unless it is said below, a deep level stays put while those edges move, so its depth changes by that edge's shift.", "The level (+1/0) is shallow: no deeper state of its electron was found by a search that began in PBEsol, and a hydrogen-like model with a calculated band mass of 0.088 free-electron masses binds it by under 0.01 eV.", "At a charge of +1, it has 4 Se at 2.59 Å, where Cd had 4 Se at 2.64 Å.", "These energies put the crystal 11 meV per atom above its competing phases of other formulas, which is within the functional's error, so it is taken as level with them, which narrows the chemical potentials' range or fixes them.", "With the Fermi level at the valence-band top, the formation energy is 2.97 eV at a charge of −1. By these runs that charge is never stable, and in a larger cell the defect may not keep it.", "With the Fermi level less than 0.97 eV above the valence-band top its energy is below zero, so it would form until it had pushed the Fermi level back.", "Another form of this crystal is 1 meV per atom lower, so this one may be unstable to a distortion that this supercell can't hold.", "The remaining notes are on the crystal's structure and ground state.", "The ground state's band edges weren't searched for again with spin–orbit coupling, so its gap with that may be too wide."], "on_the_method": {"known_error": "Twenty donors' levels were 0.15 eV from measured ones on average, but the seven deeper than 0.1 eV were 0.4 off and the worst 1.4; formation energies were 0.5 eV off for Schottky and Frenkel pairs, nearly all in halides, and a like calculation of neutral oxygen vacancies was 0.8 eV off."}}, "run_times": {"this_property": ["Our DFT code, r²SCAN single point, 2 runs (16 atoms): 14 s (24 k-points) and 29 s (96 k-points) on 4 vCPUs (AMD EPYC).", "Our DFT code, r²SCAN single point with band energies (16 atoms, 54 k-points, bands at 90 k-points): 44 s on 16 vCPUs (AMD EPYC).", "Our DFT code, r²SCAN single point with band energies (16 atoms, 54 k-points, bands at 4 k-points): 20 s on 4 vCPUs (AMD EPYC).", "Our DFT code, HSE06 single point (16 atoms, 36 k-points): 2.6 min on 32 vCPUs (AMD EPYC).", "Our DFT code, r²SCAN single point with band energies (16 atoms, 54 k-points, bands at 4 k-points): 40 s on 4 vCPUs (AMD EPYC).", "Our DFT code, r²SCAN DFPT Γ-point phonons, permittivity and Born charges with their ground state (16 atoms, 96 k-points, further k-points of its own for the field's response): 5.3 min on 16 vCPUs (AMD EPYC).", "pydefect, finite-size charge corrections, 13 runs: 2 to 3 s each on 4 vCPUs (AMD EPYC), summing to 30 s.", "Its runs, timed or not, include those on the perfect crystal, and any on an element, but not those behind its hull of competing phases."]}}